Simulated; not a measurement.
{"material": "amorphous SiO₂/largely crystalline HfO₂ with an oxide layer of 50% Dy and 50% Lu", "family": "dipole layers between amorphous silica and largely crystalline hafnia", "design": {"dopant": "Lu", "codopant": "Dy", "share": 50}, "added_cations_1e14_per_cm2": {"Dy": 3.63, "Lu": 3.63}, "method": "Learned potentials made this structure. NEP89 quenched the two films, and PET-MAD relaxed them, and then, with every mass set to 25 u, melted the middle of the stack at 5000 K, held it at 3200 K for 4.5 ps, cooled it to 1400 K in 9 ps and then to 100 K, and relaxed it. r²SCAN in our DFT code at 500 eV (PAW, Γ point, dipole correction) then relaxed it for up to 12 steps, towards 0.12 eV/Å. Atoms tagged 0 stayed where the potentials put them, and those tagged 2 moved as one body. The undoped stacks' and crystalline oxides' values were calculated beforehand in our DFT code, with the same PAW files. A threshold shift is the vacuum step of a blank, which is the same stack with a layer of HfO₂, less this stack's. The learned potential is poor for open 4f shells, so it melted Y in place of Dy, and only the DFT relaxation tells the two apart. There Dy is trivalent, with its 4f electrons held in the core, so their levels are left out of the gap.", "check_against_measurements": "This method missed its check: for six elements, differences between mean shifts were 0.32 V off, where 0.25 was allowed and predicting no change gives 0.44. That supports a large change's direction, and not its size. The other quantities are unchecked. Measured with Dy alone, in other stacks: about −0.25 V from a 1 nm cap, of which an unknown share reached the interface (Van Elshocht et al., Journal of Vacuum Science and Technology B 27, 209, 2009). No measured shift was compared for Lu.", "limits": "There is no silicon channel, gate metal or fixed charge, and the layer was put at the interface by hand. The potentials have no explicit long-range electrostatics. PET-MAD's energies favour large dipoles more than r²SCAN's do, so it probably exaggerates differences between layers. The slab's free faces can set its gap. The melt's height is fixed by an assumed volume for each oxide, which the added thickness mostly repeats.", "note": "This is one small glass. Its step scatters from glass to glass by 0.6 to 1.2 V, depending on the layer, so only the mean of many is a prediction. A state's shares are as our DFT code divides it among the atoms, and another division would give other shares.", "caution": "Some of these results are doubtful; see the notes after them.", "zero_of_the_shifts": "The blank only adds HfO₂ to HfO₂, which should shift nothing, yet its vacuum step lies 0.26 ± 0.05 V from that of the stack with no layer, for an unknown cause. So the zero of these shifts is unsure by about that much, and those from the blank were mostly more negative than the measured ones.", "threshold_shift_of_all_cells_V": {"mean": -0.386, "standard_error": 0.072, "cells": 128, "mean_from_the_stack_with_no_layer": -0.121}, "r2SCAN": {"vacuum_step_hafnia_less_silica_eV": -1.39, "slab_gap_eV": 3.704, "highest_filled_state_shares": {"O": 0.94, "Si": 0.0, "Hf": 0.03, "Lu": 0.02, "Dy": 0.01}, "lowest_empty_state_shares": {"O": 0.44, "Si": 0.0, "Hf": 0.52, "Lu": 0.02, "Dy": 0.01}, "threshold_shift_V": 0.001, "largest_force_left_eV_per_angstrom": 0.09, "dopants": {"Dy": {"effective_coordination_number": 5.52, "oxygen_bond_angstrom": 2.267, "share_of_its_oxygens_on_Si": 0.5, "share_of_its_oxygens_on_Hf": 0.78}, "Lu": {"effective_coordination_number": 5.17, "oxygen_bond_angstrom": 2.215, "share_of_its_oxygens_on_Si": 0.36, "share_of_its_oxygens_on_Hf": 0.68}}, "Si_O_Si_bridges": 40, "oxygens_on_one_Si": 15, "O_O_bonds": 0}, "structure_from_the_learned_potentials": {"cell_angstrom": [10.5, 10.5, 29.0], "elements": "O O O Si O O Si Si O O O O O O Si O O Si Si O O O Si O O Si Si Si Si O O O Si Si O O O O O O O O O Si O Si O O O O O O Si Si Si O Si O Si O Si O O Si O Si Si O O O O O O O Hf O O O Hf O O O Hf O O O O Hf Hf Hf O Hf Hf Hf O Hf Hf O Hf O Hf Hf O O O Hf Hf O O O O O Hf O O O Hf O O O Hf Hf O Hf O Hf Hf O O O O O O O O O Hf O O O O O O O O Lu O O O Lu O Lu Dy O Dy O Dy O O O Dy O Lu O", "tags": "00101011101100111000011000001111010101111000110011001100011111110000110021212221121112122211212111211121221221111212221222212111111222112222121211111111111111111111", "positions_angstrom": [[1.993, 1.491, 8.908], [4.124, 2.274, 7.511], [10.304, 8.605, 12.383], [9.264, 4.665, 5.987], [8.856, 9.874, 10.515], [5.684, 2.677, 5.48], [4.939, 9.982, 9.636], [3.928, 5.71, 13.016], [8.28, 1.868, 9.697], [8.797, 4.752, 7.542], [4.805, 5.128, 14.251], [0.694, 5.758, 9.742], [2.145, 7.383, 7.971], [10.11, 0.345, 8.664], [7.251, 4.937, 10.735], [4.371, 2.009, 15.13], [3.351, 3.449, 9.875], [0.971, 0.713, 7.901], [4.201, 2.12, 5.905], [4.209, 0.537, 5.543], [8.827, 8.846, 5.997], [2.706, 9.899, 12.83], [8.589, 0.344, 9.186], [0.707, 1.694, 6.618], [6.186, 9.282, 5.976], [2.077, 8.446, 6.739], [9.853, 7.606, 6.306], [4.667, 9.713, 6.364], [2.469, 0.259, 11.452], [2.756, 1.844, 11.896], [4.814, 6.555, 11.938], [7.18, 6.523, 10.977], [0.854, 7.152, 8.936], [10.396, 4.787, 10.765], [7.365, 2.613, 7.61], [6.785, 3.892, 11.812], [4.688, 10.034, 7.953], [5.482, 8.497, 10.21], [8.894, 2.259, 12.706], [0.686, 8.356, 9.987], [8.49, 7.003, 13.673], [10.065, 7.369, 7.933], [2.804, 2.816, 5.332], [7.881, 3.848, 8.528], [3.448, 10.183, 10.309], [7.493, 8.186, 14.05], [1.689, 9.894, 7.343], [1.978, 3.761, 7.609], [9.947, 5.422, 12.172], [6.632, 4.546, 9.254], [3.549, 8.567, 6.063], [7.71, 10.076, 8.0], [2.533, 3.35, 11.288], [9.585, 5.839, 13.695], [2.926, 2.761, 8.478], [8.186, 3.61, 5.314], [1.425, 3.113, 6.224], [5.913, 0.58, 10.266], [5.708, 1.053, 15.013], [6.584, 7.552, 15.296], [5.987, 7.572, 11.439], [6.582, 8.45, 12.715], [0.896, 0.146, 11.098], [10.374, 9.369, 10.992], [9.304, 6.249, 5.57], [7.235, 2.443, 5.988], [7.643, 9.903, 6.389], [7.726, 0.898, 5.698], [8.854, 4.464, 10.102], [3.03, 6.84, 13.787], [0.268, 4.088, 5.653], [0.856, 7.983, 5.755], [8.145, 4.781, 23.634], [4.276, 7.912, 20.022], [1.601, 3.028, 23.258], [6.878, 4.516, 18.651], [8.143, 1.282, 23.629], [0.13, 10.03, 21.872], [9.516, 8.279, 22.159], [1.471, 2.169, 19.136], [2.648, 8.78, 15.65], [0.128, 3.031, 21.87], [4.509, 3.962, 15.973], [6.498, 0.773, 19.052], [9.651, 5.052, 20.005], [2.852, 10.036, 21.674], [1.894, 4.63, 19.053], [1.602, 10.029, 23.26], [1.602, 6.528, 23.253], [6.852, 6.529, 23.261], [6.762, 3.488, 16.036], [1.09, 0.314, 19.598], [4.268, 8.281, 22.156], [9.846, 6.853, 18.82], [2.896, 8.281, 23.626], [4.779, 9.841, 19.309], [2.872, 6.387, 19.501], [2.848, 6.785, 17.409], [6.849, 3.028, 23.258], [0.161, 7.618, 17.045], [3.363, 3.108, 19.433], [8.28, 2.718, 14.414], [0.453, 1.28, 23.686], [4.317, 4.905, 20.034], [2.896, 4.778, 23.624], [9.516, 1.279, 22.158], [8.116, 10.077, 19.556], [5.705, 8.283, 23.686], [5.378, 3.028, 21.868], [8.587, 9.858, 17.633], [4.708, 9.104, 17.468], [10.107, 4.996, 17.466], [1.867, 8.625, 17.501], [2.854, 6.531, 21.67], [2.592, 4.147, 15.97], [5.38, 6.531, 21.872], [4.263, 1.278, 22.158], [0.455, 4.782, 23.684], [6.588, 1.005, 16.384], [8.104, 10.03, 21.675], [6.851, 10.029, 23.258], [9.514, 4.78, 22.159], [8.146, 8.279, 23.632], [10.321, 3.588, 18.873], [0.455, 8.277, 23.685], [6.81, 2.61, 17.979], [9.745, 10.397, 16.014], [2.7, 9.799, 18.947], [0.615, 10.346, 17.694], [9.36, 8.426, 20.025], [5.259, 5.707, 16.816], [8.102, 6.529, 21.676], [0.13, 6.529, 21.864], [5.704, 4.779, 23.683], [4.058, 1.276, 20.049], [8.879, 4.686, 14.612], [4.267, 4.779, 22.154], [5.702, 1.279, 23.685], [2.849, 3.025, 21.671], [2.895, 1.281, 23.634], [8.782, 2.612, 18.188], [8.1, 3.033, 21.674], [1.275, 7.549, 19.36], [5.382, 10.03, 21.865], [5.076, 10.062, 14.861], [1.223, 5.64, 16.293], [9.68, 0.94, 20.048], [0.926, 3.573, 11.027], [3.09, 4.516, 12.271], [6.48, 6.392, 19.685], [9.475, 1.737, 15.593], [1.331, 8.288, 13.722], [2.906, 0.309, 14.753], [8.221, 9.419, 14.857], [6.713, 9.307, 16.762], [7.952, 6.914, 18.131], [4.351, 7.322, 15.636], [0.753, 10.107, 14.82], [0.418, 6.363, 14.435], [6.61, 1.592, 13.782], [7.442, 5.512, 16.537], [6.589, 8.725, 19.43], [7.159, 1.786, 11.556], [4.599, 2.985, 17.87]]}, "structure_after_r2SCAN": {"cell_angstrom": [10.5, 10.5, 29.0], "elements": "O O O Si O O Si Si O O O O O O Si O O Si Si O O O Si O O Si Si Si Si O O O Si Si O O O O O O O O O Si O Si O O O O O O Si Si Si O Si O Si O Si O O Si O Si Si O O O O O O O Hf O O O Hf O O O Hf O O O O Hf Hf Hf O Hf Hf Hf O Hf Hf O Hf O Hf Hf O O O Hf Hf O O O O O Hf O O O Hf O O O Hf Hf O Hf O Hf Hf O O O O O O O O O Hf O O O O O O O O Lu O O O Lu O Lu Dy O Dy O Dy O O O Dy O Lu O", "tags": "00101011101100111000011000001111010101111000110011001100011111110000110021212221121112122211212111211121221221111212221222212111111222112222121211111111111111111111", "positions_angstrom": [[1.993, 1.491, 8.908], [4.124, 2.274, 7.511], [10.173, 8.542, 12.327], [9.264, 4.665, 5.987], [8.8, 9.81, 10.456], [5.684, 2.677, 5.48], [4.851, 9.96, 9.616], [3.806, 5.68, 12.905], [8.241, 1.831, 9.697], [8.797, 4.752, 7.542], [4.685, 5.108, 14.138], [0.642, 5.751, 9.732], [2.145, 7.383, 7.971], [10.11, 0.345, 8.664], [7.14, 4.939, 10.663], [4.192, 1.984, 14.972], [3.327, 3.44, 9.883], [0.971, 0.713, 7.901], [4.201, 2.12, 5.905], [4.209, 0.537, 5.543], [8.827, 8.846, 5.997], [2.585, 9.843, 12.762], [8.585, 0.331, 9.174], [0.707, 1.694, 6.618], [6.186, 9.282, 5.976], [2.077, 8.446, 6.739], [9.853, 7.606, 6.306], [4.667, 9.713, 6.364], [2.365, 0.224, 11.397], [2.652, 1.803, 11.858], [4.68, 6.472, 11.779], [7.084, 6.524, 10.884], [0.854, 7.152, 8.936], [10.318, 4.751, 10.705], [7.365, 2.613, 7.61], [6.672, 3.915, 11.753], [4.688, 10.034, 7.953], [5.361, 8.456, 10.126], [8.77, 2.252, 12.671], [0.693, 8.349, 9.985], [8.328, 6.951, 13.571], [10.065, 7.369, 7.933], [2.804, 2.816, 5.332], [7.881, 3.848, 8.528], [3.348, 10.146, 10.263], [7.316, 8.121, 13.947], [1.689, 9.894, 7.343], [1.978, 3.761, 7.609], [9.824, 5.36, 12.104], [6.576, 4.539, 9.176], [3.549, 8.567, 6.063], [7.71, 10.076, 8.0], [2.429, 3.307, 11.244], [9.433, 5.798, 13.61], [2.926, 2.761, 8.478], [8.186, 3.61, 5.314], [1.425, 3.113, 6.224], [5.806, 0.552, 10.264], [5.518, 1.02, 14.869], [6.411, 7.491, 15.195], [5.851, 7.52, 11.339], [6.389, 8.384, 12.634], [0.788, 0.13, 11.076], [10.3, 9.328, 10.957], [9.304, 6.249, 5.57], [7.235, 2.443, 5.988], [7.643, 9.903, 6.389], [7.726, 0.898, 5.698], [8.773, 4.426, 10.046], [2.92, 6.828, 13.652], [0.268, 4.088, 5.653], [0.856, 7.983, 5.755], [7.84, 4.714, 23.462], [4.005, 7.844, 19.845], [1.296, 2.961, 23.086], [6.629, 4.47, 18.503], [7.838, 1.215, 23.457], [-0.176, 9.962, 21.7], [9.211, 8.212, 21.987], [1.207, 2.101, 18.948], [2.465, 8.756, 15.529], [-0.178, 2.964, 21.698], [4.308, 3.933, 15.829], [6.236, 0.714, 18.898], [9.389, 4.985, 19.847], [2.547, 9.969, 21.502], [1.627, 4.581, 18.827], [1.296, 9.962, 23.088], [1.297, 6.461, 23.081], [6.547, 6.462, 23.089], [6.55, 3.455, 15.909], [0.848, 0.25, 19.448], [3.962, 8.214, 21.984], [9.597, 6.792, 18.681], [2.591, 8.214, 23.454], [4.529, 9.785, 19.129], [2.612, 6.327, 19.329], [2.622, 6.743, 17.254], [6.543, 2.962, 23.086], [-0.077, 7.541, 16.906], [3.083, 3.043, 19.243], [8.114, 2.692, 14.36], [0.148, 1.213, 23.514], [4.022, 4.827, 19.868], [2.591, 4.712, 23.452], [9.21, 1.212, 21.986], [7.859, 10.024, 19.386], [5.399, 8.216, 23.514], [5.072, 2.961, 21.696], [8.362, 9.805, 17.483], [4.478, 9.039, 17.305], [9.818, 4.918, 17.313], [1.615, 8.575, 17.341], [2.549, 6.464, 21.498], [2.393, 4.1, 15.785], [5.075, 6.464, 21.7], [3.958, 1.212, 21.986], [0.15, 4.715, 23.512], [6.391, 0.975, 16.246], [7.798, 9.963, 21.503], [6.546, 9.962, 23.086], [9.208, 4.713, 21.987], [7.841, 8.212, 23.46], [10.05, 3.518, 18.716], [0.15, 8.21, 23.512], [6.554, 2.567, 17.838], [9.531, 10.347, 15.87], [2.457, 9.74, 18.776], [0.364, 10.27, 17.563], [9.09, 8.361, 19.865], [5.031, 5.664, 16.708], [7.797, 6.462, 21.504], [-0.175, 6.462, 21.692], [5.398, 4.712, 23.511], [3.771, 1.221, 19.878], [8.725, 4.654, 14.532], [3.962, 4.712, 21.982], [5.396, 1.212, 23.512], [2.544, 2.958, 21.499], [2.589, 1.214, 23.462], [8.513, 2.531, 18.063], [7.794, 2.966, 21.502], [1.022, 7.491, 19.211], [5.077, 9.963, 21.693], [4.891, 10.029, 14.74], [1.004, 5.549, 16.218], [9.431, 0.867, 19.885], [0.83, 3.517, 10.933], [2.923, 4.484, 12.233], [6.197, 6.347, 19.508], [9.316, 1.706, 15.522], [1.214, 8.231, 13.643], [2.717, 0.289, 14.655], [8.018, 9.383, 14.717], [6.49, 9.28, 16.613], [7.714, 6.868, 17.991], [4.162, 7.298, 15.531], [0.568, 10.054, 14.721], [0.27, 6.319, 14.346], [6.453, 1.562, 13.669], [7.228, 5.482, 16.394], [6.33, 8.672, 19.244], [7.044, 1.792, 11.496], [4.347, 2.92, 17.709]]}, "notes_on_the_results": {"known_limit": "Where our DFT code holds a lanthanide's 4f shell in the core, it uses pslibrary's PAW files with an added f projector. That projector was set by agreement with VASP, so a repeat in VASP isn't wholly independent. "}, "run_times": ["melt and quench of 2 cells with the learned potential PET-MAD, 64 runs (164 atoms): 3,044 to 5,144 s each on 4 vCPUs (AMD EPYC).", "r²SCAN relaxation in our DFT code, 128 runs (164 atoms): 127 to 1,263 s each on 16 vCPUs (AMD EPYC, Intel Xeon).", "HSE06 single point in our DFT code, 4 runs (164 atoms): 567 to 900 s each on 16 vCPUs (AMD EPYC)."]}